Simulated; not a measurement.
{"formula": "CsH2PO2", "space_group": "Pnma", "property": "Seebeck coefficient against doping and temperature", "of": {"carriers": "electrons"}, "method": {"name": "Boltzmann equation at a constant relaxation time, on r²SCAN's bands with spin–orbit coupling", "program": "The DFT code and BoltzTraP2 26.3.1", "known_error": "In our only tests with gaps over 1 eV in r²SCAN, on three oxides and TiCoSb, whose gaps reach 2.2 eV, it fell short of all 14 measured coefficients, typically by a third. Our checks add no k-points between the lines that a note describes, so a value can occasionally be off by several times what they show, above all where many bands cross near an edge, as in a supercell."}, "notes": ["Each mass is that of one parabolic band with as many electrons and the same conductivity or Seebeck coefficient.", "The values without an axis are for grains of all orientations side by side.", "While one sign of carrier conducts, the coefficient depends on how the relaxation time changes with energy, and not on its length. The second set of values has scattering in proportion to the density of states, which in doped crystals missed measurements by more, nearly always falling short, and sometimes had the wrong sign.", "The highest power factor is sought among the dopings of 10¹⁷ to 10²¹ per cm³ that give the coefficient the carriers' own sign, and leave the Fermi level within 0.5 eV of the gap.", "Doping only moves the Fermi level in the static crystal's bands, which is crude at 10²¹ per cm³. Phonon drag and polarons are left out, and whether the crystal can be so doped or so heated isn't calculated.", "The remaining notes are on the crystal's structure and ground state.", "The gap in r²SCAN is typically 20 to 30% too narrow, by our tests."], "structure": {"cell": {"a": 8.386, "b": 6.719, "c": 7.878}, "sites": [["Cs", "4c", 0.1317, 0.25, 0.1393], ["H", "4c", 0.2456, 0.25, 0.551], ["H", "4c", 0.4833, 0.25, 0.9424], ["P", "4c", 0.1167, 0.25, 0.6693], ["O", "8d", 0.1194, 0.057, 0.766]], "relaxed_in": "r²SCAN", "starting_structure": "a measured one from the Crystallography Open Database"}, "values": {"net_doping_per_cm3": [1e+18, 1e+19, 1e+20, 1e+21], "seebeck_coefficient_microvolt_per_K": {"300 K": [-625, -427, -234, -72], "600 K": [-704, -506, -309, -124], "900 K": [-746, -548, -350, -158]}, "seebeck_coefficient_with_scattering_by_density_of_states_microvolt_per_K": {"300 K": [-579, -382, -198, -54], "600 K": [-670, -472, -277, -99], "900 K": [-714, -516, -319, -131]}, "seebeck_coefficient_by_axis_microvolt_per_K": {"a": {"300 K": [-627, -429, -236, -75], "600 K": [-708, -510, -313, -129], "900 K": [-752, -554, -356, -164]}, "b": {"300 K": [-632, -434, -239, -67], "600 K": [-700, -502, -304, -111], "900 K": [-733, -535, -336, -140]}, "c": {"300 K": [-601, -403, -214, -64], "600 K": [-687, -489, -293, -114], "900 K": [-739, -540, -344, -160]}}, "conductivity_over_relaxation_time_1e18_per_ohm_m_s": {"300 K": [0.021, 0.21, 2.0, 20], "600 K": [0.02, 0.2, 2.0, 19], "900 K": [0.019, 0.19, 1.9, 18]}, "conductivity_over_relaxation_time_by_axis_1e18_per_ohm_m_s": {"a": {"300 K": [0.04, 0.4, 3.9, 39], "600 K": [0.039, 0.39, 3.9, 39], "900 K": [0.038, 0.38, 3.8, 38]}, "b": {"300 K": [0.014, 0.14, 1.4, 14], "600 K": [0.013, 0.13, 1.3, 13], "900 K": [0.012, 0.12, 1.2, 11]}, "c": {"300 K": [0.0085, 0.084, 0.79, 6.3], "600 K": [0.0069, 0.069, 0.68, 5.9], "900 K": [0.0062, 0.062, 0.61, 5.6]}}, "fermi_level_above_the_conduction_band_bottom_eV": {"300 K": [-0.12, -0.06, 0.0, 0.13], "600 K": [-0.3, -0.18, -0.05, 0.12], "900 K": [-0.49, -0.32, -0.13, 0.09]}, "conductivity_mass_in_electron_masses": {"300 K": [1.4, 1.4, 1.4, 1.4], "600 K": [1.4, 1.4, 1.4, 1.5], "900 K": [1.5, 1.5, 1.5, 1.6]}, "seebeck_mass_in_electron_masses": {"300 K": [2.8, 2.8, 2.8, 2.5], "600 K": [2.6, 2.6, 2.5, 2.3], "900 K": [2.4, 2.4, 2.4, 2.2]}, "highest_power_factor_over_relaxation_time_1e10_W_per_m_K2_s": {"300 K": 13, "600 K": 30, "900 K": 46}, "doping_at_that_power_factor_per_cm3": {"300 K": 3e+20, "600 K": 6e+20, "900 K": 9e+20}, "seebeck_coefficient_at_that_power_factor_microvolt_per_K": {"300 K": -148, "600 K": -158, "900 K": -165}, "gap_of_these_bands_eV": 5.77}, "ground_state": {"method": "r²SCAN", "program": "dft", "energy_above_hull_meV_per_atom": 41, "magnetic_order": "none"}, "notes_on_the_results": {"notes": ["The bands have a gap of 5.77 eV, against a gap of 5.78 eV without spin–orbit coupling.", "Within 0.3 eV of their bottom, the conduction bands have minima at the zone-boundary point k = (0, 0, 0.5) (one valley, shared by 2 bands). Here k is in the reciprocal axes of the conventional cell. Valleys with a barrier of under 15 meV between them count as one. Where two bands cross, the interpolation can make the crossing look like a valley.", "The sums count the calculated bands' states within 1.2 eV of the band edges, with BoltzTraP2's limit on the Fermi function's argument (fd._FD_XMAX) set to 60. For the second set, our script finds the mean squared velocity at each energy in bins of 0.005 meV, on up to eight randomly shifted k-meshes.", "BoltzTraP2 interpolated the bands from 390 k-points that symmetry leaves distinct, and misses further points near the edges by about 1 meV. The crystal's lattice planes lie up to 8.4 Å apart, so each k-point near a band edge was put on a line of 12 across the zone, at right angles to those planes. As a check, the sums were repeated with lines of half as many, and with a Fourier series that is smoother from one line to the next, each time with other random shifts. That changes the given tables of Seebeck coefficients and conductivities by 2% or less, with a coefficient's size taken as at least 86 μV/K and at most 500."]}, "run_times": {"this_property": ["r²SCAN+SOC single point with band energies, 3 runs (24 atoms, 24 k-points): from 28 s (bands at 26 k-points) to 73 s (bands at 94 k-points) on 16 vCPUs (AMD EPYC), summing to 2.2 min.", "r²SCAN+SOC single point with band energies, 2 runs (24 atoms, 24 k-points): 1.7 min (bands at 143 k-points) and 3.7 min (bands at 142 k-points) on 16 vCPUs (Intel Xeon).", "BoltzTraP2, band interpolation and Boltzmann transport, 3 runs (24 atoms, 24 bands): from 32 s (390 irreducible k-points) to 42 s (259 irreducible k-points) on 4 vCPUs (AMD EPYC), summing to 1.8 min.", "BoltzTraP2, band interpolation and search for valleys (24 atoms, 24 bands, 111 irreducible k-points): 2 s on 4 vCPUs (AMD EPYC).", "Together these used 2.1 vCPU-hours."]}}